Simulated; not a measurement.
{"formula": "Cs3NaHg2Cl8", "space_group": "P-3m1", "property": "effective masses", "method": {"name": "r²SCAN+rVV10 without spin–orbit coupling or phonons, as the bare bands' conductivity masses, averaged over each edge's carriers at 300 K", "program": "The DFT code and BoltzTraP2 26.3.1", "known_error": "We have no test on bands as narrow as its holes', whose masses depend strongly on the functional, and whose real carriers often hop as small polarons, while in our tests the electrons' masses of 12 semiconductors were 8% off HSE06's."}, "notes": ["A carrier's mass is the harmonic mean over directions.", "The distance to the next band is the least at one k-point, among the states within 0.1 eV of the edge.", "Spin–orbit coupling on its heavy atoms can change the masses markedly.", "Spin–orbit coupling splits a degenerate valence top, and can make the holes' density-of-states mass lighter.", "The remaining notes are on the crystal's structure and ground state.", "The gap of a halide in r²SCAN+rVV10 is typically 25 to 35% too narrow, by our tests."], "values": {"electron_mass_mₑ": 0.59, "electron_masses_by_direction_mₑ": {"in the ab plane": 0.55, "along c": 0.69}, "electron_density_of_states_mass_mₑ": 0.57, "effective_density_of_conduction_states_at_300_K_per_cm3": 1.1e+19, "conduction_bottom_at": "Γ", "distance_to_the_next_conduction_band_eV": 0.51, "hole_mass_mₑ": 3.3, "hole_masses_by_direction_mₑ": {"in the ab plane": 2.4, "along c": 17}, "hole_density_of_states_mass_mₑ": 6.4, "effective_density_of_valence_states_at_300_K_per_cm3": 4.1e+20, "valence_top_at": "Γ", "distance_to_the_next_valence_band_eV": 0.0}, "structure": {"cell": {"a": 7.347, "c": 9.777}, "sites": [["Cs", "1a", 0, 0, 0], ["Cs", "2d", "1/3", "2/3", 0.392], ["Na", "1b", 0, 0, 0.5], ["Hg", "2d", "1/3", "2/3", 0.8116], ["Cl", "2d", "1/3", "2/3", 0.0562], ["Cl", "6i", 0.1612, 0.8388, 0.6814]], "relaxed_in": "r²SCAN+rVV10", "starting_structure": "a calculated one from the Alexandria database"}, "ground_state": {"method": "r²SCAN+rVV10", "program": "dft", "energy_above_hull_meV_per_atom": 39, "magnetic_order": "none"}, "notes_on_the_results": {"notes": ["Two bands meet at the valence top, to within 5 meV."]}, "run_times": {"this_property": ["r²SCAN+rVV10 single point with band energies, 6 runs (14 atoms, 18 k-points): from 8 s (bands at 24 k-points) to 39 s (bands at 320 k-points) on 16 vCPUs, summing to 2.0 min.", "r²SCAN+rVV10 single point with band energies (14 atoms, 18 k-points, bands at 1 k-point): 10 s on 4 vCPUs (Intel Xeon).", "BoltzTraP2, band interpolation and Boltzmann transport (14 atoms, 8 bands, 254 irreducible k-points): 13 s on 4 vCPUs (AMD EPYC).", "Together these used 33 vCPU-minutes."]}}